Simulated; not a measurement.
{"formula": "C2H6AlBr3Te", "space_group": "Pbcm", "property": "phonon spectrum", "method": {"name": "harmonic phonons by finite displacements in r²SCAN+rVV10", "program": "The DFT code for the forces and phonopy 4.13 for the interpolation, with our own scripts for the force constants and sums", "known_error": "In our tests of r²SCAN on insulators without moments, the highest optical frequency at Γ, without any longitudinal shift, was typically 1.3% from the measured one (91 crystals) and the entropy at 298 K 1.2% (62), with nine in ten within about 6 and 4%, but one soft polar mode was 30% too low."}, "notes": ["The force constants are from frozen waves at 8 distinct wavevectors, on a superlattice that is at least 13 Å across.", "The LO–TO splitting is from Born charges and ε∞ found by perturbation theory with r²SCAN.", "The sums over the modes are given whether or not the crystal survives to each temperature, and leave out anharmonicity and thermal expansion.", "The low modes, which move whole molecules or free atoms against one another, weren't tested against measurement.", "An instability between the calculated wavevectors could be missed, as could a weak one to a uniform strain.", "The Debye temperature is that of a Debye spectrum with the same mean frequency, and can lie far from the usual one, which rests on the sound waves.", "The dispersion's lines are in the reciprocal axes of the conventional cell, and run from Γ up to the wave that doubles the primitive cell. A point with * is interpolated, which is least sure for the lowest branches, and can make a real mode imaginary. At ζ = 0 the longitudinal modes have their shift for that direction. Only the lowest and the highest modes are listed, and … stands for the rest.", "Wavevectors q are in the reciprocal axes of the conventional cell.", "The values leave out spin–orbit coupling.", "The remaining notes are on the crystal's structure and ground state.", "In a crystal of molecules, the gap in r²SCAN+rVV10 was typically 35 to 45% narrower than by G₀W₀ in our tests."], "caution": "Some of these results are doubtful; see the notes after them.", "values": {"has_imaginary_modes": null, "highest_frequency_cm-1": 3180, "optical_frequencies_at_gamma_cm-1": [14, 15, 30, 33, 36, 38, 39, 40, 43, 43, 44, 45, 46, 47, 50, 52, 55, 56, 56, 59, 60, 61, 64, 66, 68, 71, 71, 72, 74, 81, 89, 90, 90, 90, 92, 98, 98, 103, 105, 105, 107, 108, 109, 111, 112, 148, 149, 151, 152, 160, 161, 173, 174, 177, 179, 183, 184, 187, 188, 189, 190, 190, 191, 202, 204, 219, 220, 228, 228, 318, 325, 328, 347, 405, 407, 407, 411, 413, 414, 418, 426, 534, 534, 537, 537, 539, 539, 541, 542, 819, 820, 823, 824, 863, 863, 870, 870, 879, 880, 883, 885, 921, 921, 922, 922, 1235, 1235, 1237, 1238, 1255, 1255, 1255, 1255, 1425, 1425, 1431, 1432, 1433, 1433, 1438, 1438, 1441, 1441, 1443, 1444, 1451, 1451, 1462, 1462, 3047, 3047, 3048, 3048, 3048, 3048, 3049, 3049, 3162, 3163, 3163, 3163, 3163, 3163, 3164, 3164, 3179, 3179, 3180, 3180, 3180, 3180, 3180, 3180], "frequencies_at_zone_boundary_cm-1": {"q = (0, 1/2, 0)": [9, 9, 18, 18, 30, 30, 31, 31, 33, 33, 41, 41, 41, 41, 43, 43, 48, 48, 55, 55, 59, 59, 61, 61, 63, 63, 66, 66, 69, 69, 73, 73, 87, 87, 92, 92, 93, 93, 97, 97, 104, 104, 109, 109, 109, 109, 110, 110, 148, 148, 152, 152, 161, 161, 173, 173, 177, 177, 183, 183, 188, 188, 189, 189, 190, 190, 203, 203, 220, 220, 228, 228, 324, 324, 345, 345, 406, 406, 409, 409, 413, 413, 423, 423, 534, 534, 537, 537, 539, 539, 542, 542, 820, 820, 823, 823, 864, 864, 870, 870, 881, 881, 885, 885, 921, 921, 922, 922, 1235, 1235, 1237, 1237, 1255, 1255, 1255, 1255, 1425, 1425, 1432, 1432, 1433, 1433, 1438, 1438, 1442, 1442, 1442, 1442, 1451, 1451, 1462, 1462, 3047, 3047, 3048, 3048, 3048, 3048, 3049, 3049, 3163, 3163, 3163, 3163, 3163, 3163, 3164, 3164, 3179, 3179, 3179, 3179, 3180, 3180, 3180, 3180], "q = (1/2, 0, 0)": [19, 25, 31, 31, 34, 34, 35, 38, 39, 39, 40, 40, 44, 46, 46, 47, 48, 49, 50, 51, 51, 52, 54, 56, 65, 69, 73, 74, 74, 75, 76, 78, 80, 88, 89, 89, 90, 92, 93, 95, 99, 100, 101, 103, 103, 108, 108, 109, 148, 149, 155, 156, 160, 161, 174, 174, 179, 180, 182, 183, 188, 188, 188, 188, 190, 190, 203, 204, 220, 220, 228, 228, 322, 325, 331, 340, 409, 416, 417, 418, 418, 423, 427, 429, 534, 535, 537, 537, 538, 539, 541, 543, 819, 820, 823, 823, 863, 863, 869, 870, 878, 883, 883, 886, 920, 922, 923, 924, 1235, 1237, 1237, 1241, 1255, 1256, 1257, 1259, 1425, 1425, 1430, 1431, 1434, 1434, 1436, 1436, 1440, 1442, 1442, 1444, 1451, 1451, 1461, 1462, 3047, 3047, 3048, 3048, 3048, 3048, 3049, 3049, 3162, 3163, 3163, 3163, 3163, 3163, 3164, 3164, 3179, 3179, 3179, 3180, 3180, 3180, 3180, 3180], "q = (0, 0, 1/2)": [23, 23, 25, 25, 29, 29, 31, 31, 32, 32, 38, 38, 43, 43, 46, 46, 50, 50, 52, 52, 58, 58, 58, 58, 63, 63, 65, 65, 72, 72, 74, 74, 89, 89, 90, 90, 92, 92, 98, 98, 101, 101, 102, 102, 110, 110, 112, 112, 148, 148, 150, 150, 169, 169, 169, 169, 176, 176, 178, 178, 188, 188, 189, 189, 197, 197, 199, 199, 224, 224, 224, 224, 321, 321, 336, 336, 408, 408, 409, 409, 420, 420, 428, 428, 535, 535, 535, 535, 540, 540, 541, 541, 822, 822, 822, 822, 866, 866, 866, 866, 882, 882, 883, 883, 920, 920, 920, 920, 1236, 1236, 1237, 1237, 1255, 1255, 1255, 1255, 1430, 1430, 1430, 1430, 1433, 1433, 1433, 1433, 1440, 1440, 1443, 1443, 1457, 1457, 1458, 1458, 3047, 3047, 3047, 3047, 3049, 3049, 3049, 3049, 3163, 3163, 3163, 3163, 3163, 3163, 3163, 3163, 3179, 3179, 3180, 3180, 3180, 3180, 3180, 3180], "q = (0, 1/2, 1/2)": [24, 24, 24, 24, 30, 30, 30, 30, 37, 37, 37, 37, 41, 41, 41, 41, 51, 51, 51, 51, 59, 59, 59, 59, 66, 66, 66, 66, 73, 73, 73, 73, 90, 90, 90, 90, 94, 94, 94, 94, 102, 102, 102, 102, 112, 112, 112, 112, 149, 149, 149, 149, 169, 169, 169, 169, 177, 177, 177, 177, 188, 188, 188, 188, 199, 199, 199, 199, 224, 224, 224, 224, 330, 330, 330, 330, 408, 408, 408, 408, 423, 423, 423, 423, 535, 535, 535, 535, 541, 541, 541, 541, 822, 822, 822, 822, 866, 866, 866, 866, 883, 883, 883, 883, 920, 920, 920, 920, 1236, 1236, 1236, 1236, 1255, 1255, 1255, 1255, 1430, 1430, 1430, 1430, 1433, 1433, 1433, 1433, 1441, 1441, 1441, 1441, 1458, 1458, 1458, 1458, 3047, 3047, 3047, 3047, 3049, 3049, 3049, 3049, 3163, 3163, 3163, 3163, 3164, 3164, 3164, 3164, 3179, 3179, 3179, 3179, 3180, 3180, 3180, 3180], "q = (1/2, 0, 1/2)": [27, 27, 31, 31, 32, 32, 34, 34, 38, 38, 44, 44, 45, 45, 46, 46, 48, 48, 50, 50, 52, 52, 55, 55, 71, 71, 71, 71, 75, 75, 77, 77, 84, 84, 89, 89, 91, 91, 93, 93, 101, 101, 102, 102, 105, 105, 107, 107, 150, 150, 151, 151, 170, 170, 173, 173, 176, 176, 177, 177, 187, 187, 188, 188, 198, 198, 199, 199, 224, 224, 224, 224, 323, 323, 336, 336, 416, 416, 418, 418, 422, 422, 424, 424, 535, 535, 536, 536, 540, 540, 541, 541, 822, 822, 822, 822, 866, 866, 866, 866, 882, 882, 885, 885, 921, 921, 921, 921, 1238, 1238, 1239, 1239, 1255, 1255, 1258, 1258, 1430, 1430, 1430, 1430, 1432, 1432, 1433, 1433, 1441, 1441, 1442, 1442, 1457, 1457, 1457, 1457, 3047, 3047, 3048, 3048, 3049, 3049, 3049, 3049, 3163, 3163, 3163, 3163, 3163, 3163, 3164, 3164, 3179, 3179, 3179, 3179, 3180, 3180, 3180, 3180], "q = (1/2, 1/2, 0)": [29, 29, 31, 31, 31, 31, 36, 36, 36, 36, 40, 40, 43, 43, 48, 48, 48, 48, 53, 53, 53, 53, 54, 54, 65, 65, 74, 74, 75, 75, 77, 77, 84, 84, 89, 89, 92, 92, 97, 97, 97, 97, 102, 102, 106, 106, 109, 109, 149, 149, 156, 156, 161, 161, 174, 174, 181, 181, 182, 182, 187, 187, 189, 189, 190, 190, 203, 203, 220, 220, 228, 228, 327, 327, 334, 334, 411, 411, 416, 416, 424, 424, 426, 426, 534, 534, 537, 537, 539, 539, 542, 542, 819, 819, 823, 823, 863, 863, 869, 869, 881, 881, 885, 885, 921, 921, 924, 924, 1235, 1235, 1240, 1240, 1256, 1256, 1258, 1258, 1425, 1425, 1430, 1430, 1434, 1434, 1436, 1436, 1441, 1441, 1443, 1443, 1451, 1451, 1461, 1461, 3047, 3047, 3048, 3048, 3048, 3048, 3049, 3049, 3163, 3163, 3163, 3163, 3163, 3163, 3164, 3164, 3179, 3179, 3179, 3179, 3180, 3180, 3180, 3180], "q = (1/2, 1/2, 1/2)": [29, 29, 29, 29, 33, 33, 33, 33, 41, 41, 41, 41, 45, 45, 45, 45, 50, 50, 50, 50, 54, 54, 54, 54, 71, 71, 71, 71, 76, 76, 76, 76, 88, 88, 88, 88, 91, 91, 91, 91, 101, 101, 101, 101, 106, 106, 106, 106, 150, 150, 150, 150, 172, 172, 172, 172, 176, 176, 176, 176, 187, 187, 187, 187, 199, 199, 199, 199, 224, 224, 224, 224, 330, 330, 330, 330, 417, 417, 417, 417, 423, 423, 423, 423, 535, 535, 535, 535, 541, 541, 541, 541, 822, 822, 822, 822, 866, 866, 866, 866, 883, 883, 883, 883, 921, 921, 921, 921, 1238, 1238, 1238, 1238, 1257, 1257, 1257, 1257, 1430, 1430, 1430, 1430, 1432, 1432, 1432, 1432, 1441, 1441, 1441, 1441, 1457, 1457, 1457, 1457, 3047, 3047, 3047, 3047, 3049, 3049, 3049, 3049, 3163, 3163, 3163, 3163, 3164, 3164, 3164, 3164, 3179, 3179, 3179, 3179, 3180, 3180, 3180, 3180]}, "dispersion_cm-1": {"(ζ, 0, 0)": {"ζ = 0": [0, 0, 0, 14, 15, 29, 33, 36, 38, 39, 40, 43, 43, 44, 45, 46, 47, 50, "…", 3180, 3180, 3180, 3180, 3180, 3180], "ζ = 1/4*": [11, 18, 22, 29, 30, 31, 33, 37, 37, 39, 39, 40, 43, 45, 46, "…", 3179, 3179, 3179, 3180, 3180, 3180, 3180], "ζ = 1/2": [19, 25, 31, 31, 34, 34, 35, 38, 39, 39, 40, 40, 44, 46, 46, 47, 48, "…", 3179, 3179, 3179, 3179, 3180, 3180, 3180, 3180]}, "(0, ζ, 0)": {"ζ = 0": [0, 0, 0, 14, 15, 29, 33, 36, 38, 39, 40, 43, 43, 44, 45, 46, 47, 50, "…", 3180, 3180, 3180, 3180, 3180, 3180], "ζ = 1/4*": [5, 10, 13, 17, 18, 29, 32, 34, 38, 39, 40, 41, 42, 42, 43, "…", 3179, 3179, 3179, 3180, 3180, 3180, 3180], "ζ = 1/2": [9, 9, 18, 18, 30, 30, 31, 31, 33, 33, 41, 41, 41, 41, 43, 43, 48, 48, 55, 55, 59, 59, 61, 61, 63, 63, 65, 65, 69, 69, "…", 3163, 3163, 3164, 3164, 3179, 3179, 3179, 3179, 3180, 3180, 3180, 3180]}, "(0, 0, ζ)": {"ζ = 0": [0, 0, 0, 14, 15, 29, 33, 36, 38, 40, 42, 43, 43, 44, 45, 46, 47, 50, "…", 3180, 3180, 3180, 3180, 3180], "ζ = 1/4*": [12, 13, 18, 19, 22, 31, 33, 34, 35, 39, 40, 40, 42, 43, 45, "…", 3179, 3180, 3180, 3180, 3180, 3180], "ζ = 1/2": [23, 23, 25, 25, 29, 29, 31, 31, 32, 32, 38, 38, 43, 43, 46, 46, 50, 50, 52, 52, 58, 58, 58, 58, 63, 63, 65, 65, 72, 72, "…", 3163, 3163, 3163, 3163, 3179, 3179, 3180, 3180, 3180, 3180, 3180, 3180]}}, "density_of_states": {"bin_width_cm-1": 200, "percent_of_modes": [43, 6, 10, 0, 10, 0, 5, 10, 0, 0, 0, 0, 0, 0, 0, 15]}, "mean_frequency_cm-1": 889, "mean_frequency_by_element_cm-1": {"Al": 336, "C": 620, "H": 1597, "Te": 108, "Br": 94}, "debye_temperature_of_the_mean_frequency_K": 1705, "widest_gap_cm-1": 1584, "branch_groups": [{"branches": 48, "range_cm-1": [0, 112], "kinetic_energy_percent": {"Br": 63, "Te": 20}}, {"branches": 20, "range_cm-1": [148, 204], "kinetic_energy_percent": {"H": 43, "C": 31, "Br": 19}}, {"branches": 4, "range_cm-1": [219, 229], "kinetic_energy_percent": {"H": 59, "C": 36}}, {"branches": 4, "range_cm-1": [318, 349], "kinetic_energy_percent": {"Al": 82, "Br": 13}}, {"branches": 8, "range_cm-1": [405, 430], "kinetic_energy_percent": {"Al": 82, "Br": 17}}, {"branches": 8, "range_cm-1": [534, 543], "kinetic_energy_percent": {"C": 77, "H": 14}}, {"branches": 4, "range_cm-1": [819, 824], "kinetic_energy_percent": {"H": 88, "C": 12}}, {"branches": 4, "range_cm-1": [863, 870], "kinetic_energy_percent": {"H": 88, "C": 12}}, {"branches": 4, "range_cm-1": [878, 886], "kinetic_energy_percent": {"H": 86, "C": 13}}, {"branches": 4, "range_cm-1": [920, 924], "kinetic_energy_percent": {"H": 82, "C": 18}}, {"branches": 4, "range_cm-1": [1235, 1241], "kinetic_energy_percent": {"H": 86, "C": 14}}, {"branches": 4, "range_cm-1": [1255, 1259], "kinetic_energy_percent": {"H": 87, "C": 13}}, {"branches": 12, "range_cm-1": [1425, 1444], "kinetic_energy_percent": {"H": 95}}, {"branches": 4, "range_cm-1": [1451, 1463], "kinetic_energy_percent": {"H": 95}}, {"branches": 8, "range_cm-1": [3047, 3049], "kinetic_energy_percent": {"H": 98}}, {"branches": 8, "range_cm-1": [3162, 3164], "kinetic_energy_percent": {"H": 90}}, {"branches": 8, "range_cm-1": [3179, 3180], "kinetic_energy_percent": {"H": 90}}], "zero_point_energy_meV_per_atom": 165.3, "vibrational_free_energy_meV_per_atom": {"50 K": 164, "100 K": 160, "200 K": 145, "298 K": 124, "600 K": 31, "1000 K": -134}, "vibrational_entropy_J_per_K_mol_atoms": {"50 K": 5.0, "100 K": 10.5, "200 K": 18.1, "298 K": 23.5, "600 K": 34.7, "1000 K": 44.5}, "isochoric_heat_capacity_J_per_K_mol_atoms": {"50 K": 6.3, "100 K": 9.5, "200 K": 12.5, "298 K": 14.3, "600 K": 17.9, "1000 K": 20.5}, "isochoric_specific_heat_at_298_K_J_per_g_K": 0.438, "mean_on_site_force_constant_N_per_m": {"Al": 203, "C": 715, "H": 224, "Te": 233, "Br": 75}, "rms_displacement_along_one_axis_at_298_K_Å": null, "rms_displacement_along_one_axis_at_0_K_Å": null, "rms_displacement_by_axis_at_298_K_Å": null}, "structure": {"cell": {"a": 6.525, "b": 13.326, "c": 10.545}, "sites": [["Al", "4d", 0.0405, 0.0536, 0.25], ["C", "8e", 0.3461, 0.6464, 0.6046], ["H", "8e", 0.2685, 0.6434, 0.5135], ["H", "8e", 0.4311, 0.7161, 0.6161], ["H", "8e", 0.4442, 0.5813, 0.6173], ["Te", "4d", 0.1181, 0.8547, 0.25], ["Br", "4d", 0.3097, 0.5721, 0.25], ["Br", "8e", 0.1822, 0.1179, 0.0677]], "relaxed_in": "r²SCAN+rVV10", "starting_structure": "a measured one from the Crystallography Open Database"}, "ground_state": {"method": "r²SCAN+rVV10", "program": "dft", "energy_above_hull_meV_per_atom": 56, "magnetic_order": "none"}, "notes_on_the_results": {"notes": ["The mode of 9 cm⁻¹ at q = (0, 1/2, 0) is within the calculation's noise of zero, and so might be imaginary.", "The optical frequencies at Γ are without the shift of the longitudinal modes, which takes none above the highest.", "The zone's boundary is listed only where a wave doubles the cell. The softest mode there has 57% of its kinetic energy on Br and 29% on Te, and moves the atoms mostly along a.", "A mode at Γ or on the zone's boundary is too soft, beside the calculation's noise, to be sure of its frequency or that it's real, so the displacements are unsettled and may be far off, and the sums at 50 to 200 K are less sure than the rest."]}, "run_times": {"this_property": ["r²SCAN+rVV10 single point, 188 runs: from 9 s (52 atoms, 16 k-points) to 82 s (104 atoms, 8 k-points) on 16 vCPUs, summing to 94 min.", "r²SCAN DFPT permittivity and Born charges with their ground state (52 atoms, 12 k-points, further k-points of its own for the field's response): 23 s on 16 vCPUs (AMD EPYC).", "phonopy, phonon spectrum and thermal properties from given force constants (52 atoms): 12 s on 4 vCPUs (AMD EPYC).", "phonopy, phonon density of states from given force constants (52 atoms): 3 s on 4 vCPUs (AMD EPYC).", "phonopy, phonon dispersion from given force constants (52 atoms): 3 s on 4 vCPUs (AMD EPYC).", "Together these used 25 vCPU-hours."]}}